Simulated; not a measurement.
{"formula": "HoNiBi", "space_group": "F-43m", "property": "lattice thermal conductivity", "of": {"temperature_K": 300}, "method": {"name": "the phonons' Boltzmann equation with three-phonon, four-phonon and isotope scattering, and wave-like tunnelling between branches, on forces from r²SCAN", "program": "Our DFT code, phono3py 4.13 and FourPhonon 1.3, with our own scripts for the force constants", "known_error": "In our test of r²SCAN near 300 K on 44 crystals that are bonded in three dimensions, it lay typically 13% above single crystals' measured values and 50% above polycrystals', and one in ten was off by a factor of 2."}, "notes": ["The conductivity is a mean over directions, for the perfect lattice as it is at 0 K, whether or not that survives to this temperature.", "The force constants were fitted to the forces in 78 randomly displaced supercells, without the long-range forces of Born charges, for which the crystal's gap in r²SCAN is too narrow.", "The strongest bonds set the cubic forces' share, which says little of a loosely held atom.", "The carriers' medians are weighted by the heat that each mode carries, and that of the free path needn't be the product of the other two. These medians follow whichever modes still carry the heat, so more scattering can raise them.", "Branches are counted from the lowest at each wavevector.", "The phonons' mesh has 4,913 wavevectors, and a listed mode's share of the heat is that of all its equivalent wavevectors together. The modes nearest Γ also stand for the longer waves that the mesh misses, so their shares, and those of the lowest frequencies, depend on the mesh.", "Tunnelling between branches is in the conductivity, and is left out of the shares of the heat and of the medians.", "The grains' walls are taken to scatter every phonon.", "The crystal is taken as perfectly ordered, and any mixing of its elements on one kind of site, as in a solid solution, would usually lower the conductivity, and greatly if their masses differ widely.", "The 4f levels of Ho, which scatter phonons and hold heat in a real crystal, are left out.", "Wavevectors q are in the reciprocal axes of the conventional cell.", "The vibrations are calculated without spin–orbit coupling, which can shift them with such heavy atoms.", "Our tests of these vibrations against measurement had no crystal with a partly filled 4f shell in the core.", "The remaining notes are on the crystal's structure and ground state.", "Ho is calculated as trivalent, with its 4f electrons held in the core, so their moment and levels are left out. Its PAW file is pslibrary's, regenerated with an added f projector that was set by agreement with VASP.", "Without spin–orbit coupling, the gap in r²SCAN of a compound of Pb, Bi or Po can be far wider than the real one, as it is in PbTe and Bi₂Te₃.", "The ground state's values with spin–orbit coupling are our DFT code's without it, plus the changes that VASP finds in r²SCAN, since our DFT code can't add it with our PAW files that hold 4f electrons in the core."], "caution": "The crystal's structure or ground state is in some doubt; see the notes after the results.", "structure": {"cell": {"a": 6.407}, "sites": [["Ho", "4a", 0, 0, 0], ["Ni", "4c", 0.25, 0.25, 0.25], ["Bi", "4b", 0.5, 0.5, 0.5]], "relaxed_in": "r²SCAN", "starting_structure": "a calculated one from the Materials Project"}, "values": {"conductivity_W_per_m_K": 11, "isotopically_pure_conductivity_W_per_m_K": 11, "conductivity_in_100_nm_grains_W_per_m_K": 7.3, "frequency_below_which_heat_is_carried_in_100_nm_grains_cm-1": {"50%": 76, "90%": 122}, "percent_of_heat_by_the_lowest_three_branches_in_100_nm_grains": 76, "lattice_thermal_diffusivity_mm2_per_s": 6.2, "isochoric_heat_capacity_MJ_per_m3_K": 1.83, "heat_carriers": {"median_free_path_nm": 36, "median_speed_km_per_s": 2.0, "median_lifetime_ps": 17, "percent_of_heat_capacity_that_carries_half_the_heat": 4.1}, "frequency_below_which_heat_is_carried_cm-1": {"50%": 67, "90%": 119}, "percent_of_heat_by_frequency_cm-1": {"0 to 20": 3, "20 to 40": 24, "40 to 60": 17, "60 to 80": 22, "80 to 100": 15, "100 to 120": 10, "120 to 140": 8, "over 140": 1}, "percent_of_heat_by_branch": {"1": 22, "2": 25, "3": 34, "4": 11, "5": 4, "6": 3, "7 to 9": 1}, "modes_that_carry_the_most_heat": [{"branch": 3, "at": "q = (1/17, 1/17, 1/17)", "equivalent_wavevectors": 8, "frequency_cm-1": 20, "speed_km_per_s": 3.8, "lifetime_ps": 320, "percent_of_heat": 7.5}, {"branch": 3, "at": "q = (3/17, 1/17, 1/17)", "equivalent_wavevectors": 24, "frequency_cm-1": 40, "speed_km_per_s": 3.9, "lifetime_ps": 37, "percent_of_heat": 1.9}, {"branch": 3, "at": "q = (2/17, 0, 0)", "equivalent_wavevectors": 6, "frequency_cm-1": 25, "speed_km_per_s": 4.1, "lifetime_ps": 99, "percent_of_heat": 1.9}, {"branch": 1, "at": "q = (3/17, 1/17, 1/17)", "equivalent_wavevectors": 24, "frequency_cm-1": 22, "speed_km_per_s": 2.1, "lifetime_ps": 120, "percent_of_heat": 1.9}, {"branch": 1, "at": "q = (2/17, 2/17, 0)", "equivalent_wavevectors": 12, "frequency_cm-1": 18, "speed_km_per_s": 2.0, "lifetime_ps": 220, "percent_of_heat": 1.8}, {"branch": 2, "at": "q = (3/17, 1/17, 1/17)", "equivalent_wavevectors": 24, "frequency_cm-1": 23, "speed_km_per_s": 2.3, "lifetime_ps": 93, "percent_of_heat": 1.8}, {"branch": 3, "at": "q = (2/17, 2/17, 0)", "equivalent_wavevectors": 12, "frequency_cm-1": 33, "speed_km_per_s": 3.7, "lifetime_ps": 51, "percent_of_heat": 1.4}, {"branch": 3, "at": "q = (5/17, 3/17, 1/17)", "equivalent_wavevectors": 48, "frequency_cm-1": 68, "speed_km_per_s": 3.4, "lifetime_ps": 18, "percent_of_heat": 1.3}], "heat_capacity_weighted_anharmonic_linewidth_percent_of_frequency": 0.74, "cubic_forces_at_classical_thermal_displacements_percent_of_harmonic": 15, "four_phonon_percent_of_heat_carrying_phonons_scattering": 7, "tunnelling_percent_of_conductivity": 1}, "ground_state": {"method": "r²SCAN", "program": "our DFT code", "energy_above_hull_meV_per_atom": 0, "magnetic_order_without_4f_moments": "none"}, "notes_on_the_results": {"notes": ["The conductivity would be 9% higher without four-phonon scattering, and 3% lower in the relaxation-time approximation.", "Our own correction for the longest sound waves, which phono3py's mesh samples poorly, gives 6% of the conductivity.", "By the fitted force constants, the lowest optical mode at Γ is 134 cm⁻¹, with 50% of its kinetic energy on Ho and 48% on Bi; and the lowest mode of the waves that double the cell, at X, is 68 cm⁻¹, moving the atoms mostly along the wavevector, with 53% of its kinetic energy on Bi and 47% on Ho. A mode can be low because its atoms are heavy, so these shares needn't show which atom is held most loosely.", "A separate calculation of its harmonic spectrum, by frozen waves, found no imaginary mode at its own wavevectors.", "The remaining notes are on the crystal's structure and ground state.", "The ground state's band edges weren't searched for again with spin–orbit coupling, so its gap with that may be too wide."]}, "run_times": {"this_property": ["Drawing of randomly displaced supercells: 1 s on 4 vCPUs (Intel Xeon).", "Our DFT code, r²SCAN single point, 82 runs: from 16 s (18 atoms, 48 k-points) to 87 s (30 atoms, 80 k-points) on 16 vCPUs (AMD EPYC), summing to 45 min.", "phono3py and FourPhonon, phonon Boltzmann transport with three-phonon scattering and randomly sampled four-phonon processes, after a fit of force constants to given forces (3 atoms, 4,913 three-phonon q-points): 86 s on 16 vCPUs (Intel Xeon).", "Together these used 12 vCPU-hours."]}}